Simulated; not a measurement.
{"formula": "Sn2WO5", "space_group": "P2_1/c", "property": "Seebeck coefficient against doping and temperature", "of": {"carriers": "electrons"}, "method": {"name": "Boltzmann equation at a constant relaxation time, on r²SCAN's bands with spin–orbit coupling and without rVV10", "program": "The DFT code and BoltzTraP2 26.3.1", "known_error": "In our only tests with gaps over 1 eV in r²SCAN, on three oxides and TiCoSb, whose gaps reach 2.2 eV, it fell short of all 14 measured coefficients, typically by a third. Our checks add no k-points between the lines that a note describes, so a value can occasionally be off by several times what they show, above all where many bands cross near an edge, as in a supercell."}, "notes": ["Each mass is that of one parabolic band with as many electrons and the same conductivity or Seebeck coefficient.", "The values without an axis are for grains of all orientations side by side. In so low a symmetry the axes are the conductivity's principal ones, which are found anew at each doping and temperature.", "While one sign of carrier conducts, the coefficient depends on how the relaxation time changes with energy, and not on its length. The second set of values has scattering in proportion to the density of states, which in doped crystals missed measurements by more, nearly always falling short, and sometimes had the wrong sign.", "The highest power factor is sought among the dopings of 10¹⁷ to 10²¹ per cm³ that give the coefficient the carriers' own sign, and leave the Fermi level within 0.5 eV of the gap.", "Doping only moves the Fermi level in the static crystal's bands, which is crude at 10²¹ per cm³. Phonon drag and polarons are left out, and whether the crystal can be so doped or so heated isn't calculated.", "The remaining notes are on the crystal's structure and ground state.", "The gap in r²SCAN+rVV10 is typically 20 to 30% too narrow, by our tests."], "structure": {"cell": {"a": 7.943, "b": 13.651, "c": 10.61, "beta": 114.41}, "sites": [["Sn", "4e", 0.059, 0.1501, 0.1083], ["Sn", "4e", 0.1931, 0.0982, 0.7984], ["Sn", "4e", 0.2601, 0.6476, 0.041], ["Sn", "4e", 0.4036, 0.6019, 0.7297], ["W", "4e", 0.2243, 0.168, 0.4626], ["W", "4e", 0.4317, 0.6736, 0.3954], ["O", "4e", 0.0161, 0.2157, 0.4862], ["O", "4e", 0.1479, 0.0587, 0.3755], ["O", "4e", 0.1756, 0.2372, 0.2921], ["O", "4e", 0.2212, 0.7193, 0.4167], ["O", "4e", 0.3082, 0.1134, 0.6507], ["O", "4e", 0.3119, 0.1809, 0.0617], ["O", "4e", 0.3516, 0.5633, 0.3046], ["O", "4e", 0.3741, 0.7419, 0.2206], ["O", "4e", 0.4825, 0.119, 0.9201], ["O", "4e", 0.4856, 0.1773, 0.5161]], "relaxed_in": "r²SCAN+rVV10", "starting_structure": "a calculated one from the Materials Project"}, "values": {"net_doping_per_cm3": [1e+18, 1e+19, 1e+20, 1e+21], "seebeck_coefficient_microvolt_per_K": {"300 K": [-604, -406, -211, -44], "600 K": [-670, -472, -274, -83], "900 K": [-710, -511, -313, -118]}, "seebeck_coefficient_with_scattering_by_density_of_states_microvolt_per_K": {"300 K": [-563, -365, -171, -2], "600 K": [-632, -434, -236, -44], "900 K": [-674, -475, -277, -81]}, "seebeck_coefficient_by_axis_microvolt_per_K": {"best conducting": {"300 K": [-610, -412, -219, -57], "600 K": [-679, -481, -283, -88], "900 K": [-713, -515, -316, -117]}, "second": {"300 K": [-594, -396, -198, null], "600 K": [null, null, null, null], "900 K": [null, null, null, -153]}, "third": {"300 K": [-607, -409, -212, -49], "600 K": [-680, -482, -285, -106], "900 K": [-732, -534, -337, null]}}, "conductivity_over_relaxation_time_1e18_per_ohm_m_s": {"300 K": [0.012, 0.12, 1.2, 6.8], "600 K": [0.0077, 0.077, 0.74, 4.9], "900 K": [0.0051, 0.051, 0.5, 3.7]}, "conductivity_over_relaxation_time_by_axis_1e18_per_ohm_m_s": {"best conducting": {"300 K": [0.018, 0.18, 1.7, 12], "600 K": [0.012, 0.12, 1.2, 8.3], "900 K": [0.0083, 0.082, 0.8, 6.1]}, "second": {"300 K": [0.012, 0.12, 1.1, null], "600 K": [null, null, null, null], "900 K": [null, null, null, 2.6]}, "third": {"300 K": [0.0073, 0.073, 0.69, 4.0], "600 K": [0.0047, 0.047, 0.45, 3.1], "900 K": [0.0034, 0.034, 0.33, null]}}, "fermi_level_above_the_conduction_band_bottom_eV": {"300 K": [-0.13, -0.07, 0.0, 0.11], "600 K": [-0.31, -0.19, -0.07, 0.08], "900 K": [-0.52, -0.34, -0.16, 0.05]}, "conductivity_mass_in_electron_masses": {"300 K": [2.3, 2.3, 2.4, 4.1], "600 K": [3.7, 3.7, 3.8, 5.7], "900 K": [5.5, 5.5, 5.7, 7.7]}, "seebeck_mass_in_electron_masses": {"300 K": [2.4, 2.4, 2.3, 1.5], "600 K": [2.0, 2.0, 1.9, 1.4], "900 K": [1.8, 1.8, 1.7, 1.5]}, "highest_power_factor_over_relaxation_time_1e10_W_per_m_K2_s": {"300 K": 5.4, "600 K": 6.6, "900 K": 6.8}, "doping_at_that_power_factor_per_cm3": {"300 K": 2e+20, "600 K": 3e+20, "900 K": 4e+20}, "seebeck_coefficient_at_that_power_factor_microvolt_per_K": {"300 K": -177, "600 K": -193, "900 K": -195}, "gap_of_these_bands_eV": 2.2}, "ground_state": {"method": "r²SCAN+rVV10", "program": "dft", "energy_above_hull_meV_per_atom": 29, "magnetic_order": "none"}, "notes_on_the_results": {"notes": ["The bands have a gap of 2.20 eV, against a gap of 2.23 eV without spin–orbit coupling.", "The sums count the calculated bands' states within 1.2 eV of the band edges, with BoltzTraP2's limit on the Fermi function's argument (fd._FD_XMAX) set to 60. For the second set, our script finds the mean squared velocity at each energy in bins of 0.005 meV, on up to eight randomly shifted k-meshes.", "BoltzTraP2 interpolated the bands from 414 k-points that symmetry leaves distinct, and misses further points near the edges by about 1 meV. The crystal's lattice planes lie up to 13.7 Å apart, so each k-point near a band edge was put on a line of 16 across the zone, at right angles to those planes. As a check, the sums were repeated with lines of half as many, and with a Fourier series that is smoother from one line to the next, each time with other random shifts. That changes the given tables of Seebeck coefficients and conductivities by 5% or less, with a coefficient's size taken as at least 86 μV/K and at most 500. Any that it changes by over 5%, or doesn't give, is null, as is an axis's coefficient wherever its conductivity is. So is any mass or power factor that rests on one, or itself changes by over 10%, or whose best doping isn't settled."]}, "run_times": {"this_property": ["r²SCAN single point, 2 runs (64 atoms): 35 s (12 k-points) and 3.0 min (40 k-points) on 4 vCPUs.", "r²SCAN single point with band energies, 2 runs (64 atoms, 12 k-points): 20 s (bands at 11 k-points) and 35 s (bands at 35 k-points) on 16 vCPUs (AMD EPYC).", "r²SCAN single point with band energies (64 atoms, 12 k-points, bands at 20 k-points): 3 s on one H100 GPU.", "r²SCAN single point with band energies (64 atoms, 12 k-points, bands at 10 k-points): 58 s on 4 vCPUs (Intel Xeon 6975P-C).", "r²SCAN+SOC single point with band energies (64 atoms, 12 k-points, bands at 17 k-points): 2.0 min on 16 vCPUs (Intel Xeon 6975P-C).", "r²SCAN+SOC single point with band energies, 3 runs (64 atoms, 12 k-points): from 5 s (bands at 5 k-points) to 9 s (bands at 46 k-points) on one H100 GPU, summing to 24 s.", "r²SCAN+SOC single point with band energies, 5 runs (64 atoms, 12 k-points): from 9.5 min to 32 min (both of those: bands at 67 k-points) on 16 vCPUs (Intel Xeon), summing to 84 min.", "BoltzTraP2, band interpolation and Boltzmann transport, 3 runs (64 atoms, 31 bands): from 13 s (228 irreducible k-points) to 18 s (414 irreducible k-points) on 4 vCPUs (AMD EPYC), summing to 44 s.", "Together these used 24 vCPU-hours and 27 s of an H100."]}}